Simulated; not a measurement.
{"formula": "Ba8Sn2P", "space_group": "C2/m", "property": "relaxed structure and formation energy", "method": {"name": "r²SCAN", "program": "dft", "known_error": "On alloys and other crystals with few anions or none in our tests, it missed measured formation enthalpies by 0.05 eV per atom and volumes by 1.5% on average. Its competing phases and elements may have used any of our builds. Put on one zero, their energies agreed within 0.13 meV per atom in nine of ten, but about one magnetic run in fifty ended in another state."}, "notes": ["A learned potential took the relaxation's first steps, and DFT finished it. No distortion of lower symmetry was looked for, except any that an order of spins or orbitals brings, so the crystal may be unstable against one.", "The values with spin–orbit coupling rest on a further run, with no atom moved and the spins started along c. All the others leave it out.", "The hull is built from a list of measured and predicted phases of these elements, in the same method. Most of those were relaxed by a learned potential and then loosely by DFT, which in a few left the potential's cell as it was.", "The states at the Fermi level are averaged over about 0.1 eV.", "A label such as Ba1 counts that element's sites, in the structure's order.", "The formation energy is relative to bcc Ba, grey Sn and black P (measured enthalpies usually start from red P or else from white P, which lies higher).", "Our list of phases has no other structure of this formula, so none was compared.", "r²SCAN puts grey tin, the reference for Sn, about 0.1 eV per atom too far below white tin, the metal (against the real difference in Mehl et al., arXiv:2010.07168). So a metal's formation energy can be about 0.1 eV too high for each Sn atom, as our fit to measured intermetallics also finds, with a wide scatter. That changes its energy above the hull only where elemental Sn is a competing phase."], "caution": "Some of these results are doubtful; see the notes after them.", "structure": {"cell": {"a": 23.098, "b": 5.582, "c": 7.862, "beta": 105.66}, "sites": [["Ba", "4i", 0.0902, 0, 0.4177], ["Ba", "4i", 0.1553, 0, 0.9815], ["Ba", "4i", 0.2731, 0, 0.6841], ["Ba", "4i", 0.4681, 0, 0.1839], ["Sn", "4i", 0.323, 0, 0.2753], ["P", "2a", 0, 0, 0]], "relaxed_in": "r²SCAN", "before_relaxation": {"source": "a calculated one from the Alexandria database", "space_group": "C2/m", "cell": {"a": 22.456, "b": 5.706, "c": 7.843, "beta": 104.51}, "sites": [["Ba", "4i", 0.0906, 0, 0.4114], ["Ba", "4i", 0.151, 0, 0.9645], ["Ba", "4i", 0.2791, 0, 0.6981], ["Ba", "4i", 0.4709, 0, 0.1967], ["Sn", "4i", 0.3172, 0, 0.2747], ["P", "2a", 0, 0, 0]]}}, "values": {"formation_energy_eV_per_atom": -0.638, "energy_above_hull_meV_per_atom": 65, "cohesive_energy_eV_per_atom": 3.02, "band_gap_eV": 0.0, "states_at_fermi_level_per_eV_per_atom": 0.39, "unenhanced_sommerfeld_coefficient_mJ_per_K2_per_mol_of_atoms": 0.92, "density_g_per_cm3": 4.65, "volume_Å3_per_atom": 44.37, "magnetic_order": "antiferromagnetic", "kind_of_order_is_decided_in_this_method": false, "net_moment_μB_per_formula_unit": 0.0, "formation_energy_with_spin_orbit_eV_per_atom": -0.639, "band_gap_with_spin_orbit_eV": 0.0, "states_at_fermi_level_with_spin_orbit_per_eV_per_atom": 0.39, "dimensions_of_bonding": 3, "is_polar": false, "nearest_neighbours_Å": {"Ba–P": 3.32, "Ba–Sn": 3.56}, "neighbours": {"Ba1": "1 P at 3.38 Å, 2 Sn at 3.88 Å and 7 Ba at 4.04 to 4.45 Å", "Ba2": "3 Sn (2 at 3.56 and 1 at 3.94 Å), 1 P at 3.63 Å and 7 Ba at 3.88 to 4.28 Å", "Ba3": "3 Sn (2 at 3.63 and 1 at 3.70 Å) and 8 Ba at 3.88 to 4.45 Å", "Ba4": "2 P at 3.32 Å, 5 Ba (1 at 3.58, 2 at 3.95 and 2 at 4.04 Å) and 1 Sn at 3.61 Å", "Sn": "9 Ba at 3.56 to 3.94 Å [1 more Ba at 4.48 Å]", "P": "8 Ba (4 at 3.32, 2 at 3.38 and 2 at 3.63 Å) [PBa₈ cube]"}, "lowest_mixture_of_other_formulas": [{"formula": "Ba2Sn", "space_group": "Pnma", "share_of_atoms": 0.545, "formation_energy_eV_per_atom": -0.769, "structure_is_from": "the Materials Project"}, {"formula": "Ba5P3", "space_group": "P6_3/mcm", "share_of_atoms": 0.242, "formation_energy_eV_per_atom": -1.168, "structure_is_by_analogy": true}, {"formula": "Ba", "share_of_atoms": 0.212}], "energy_above_that_mixture_meV_per_atom": 65}, "notes_on_the_results": {"notes": ["The magnetic order is undecided, since the lowest states are too close to rank with confidence. DFT often gives a metal weak moments that the real one lacks, so this one's may not be real."]}, "run_times": {"relaxation_and_ground_state": ["The learned potential PET-MAD, first guess at the structure, which DFT may not use (11 atoms): 15 s on 4 vCPUs (AMD EPYC).", "r²SCAN single point, 2 runs (11 atoms): 19 s (80 k-points, light settings) and 23 s (24 k-points, spin-polarised) on 4 vCPUs (AMD EPYC).", "r²SCAN single point, 30 runs (spin-polarised, light settings): from 11 s (11 atoms, 80 k-points) to 60 s (22 atoms, 49 k-points) on 16 vCPUs (AMD EPYC), summing to 16 min.", "r²SCAN relaxation, 6 runs (spin-polarised): from 27 s (11 atoms, 200 k-points, 2 steps) to 68 s (22 atoms, 50 k-points, 7 steps) on 16 vCPUs (AMD EPYC), summing to 4.4 min.", "r²SCAN single point with band energies (22 atoms, 100 k-points, bands at 92 k-points, spin-polarised): 2.5 min on 16 vCPUs (AMD EPYC).", "r²SCAN single point with density of states (22 atoms, 18 k-points, 144-point k-mesh for the density of states, spin-polarised): 52 s on 16 vCPUs (AMD EPYC).", "r²SCAN+SOC single point with density of states (22 atoms, 18 k-points, 144-point k-mesh for the density of states): 2.8 min on 16 vCPUs (AMD EPYC).", "Together these used 7.2 vCPU-hours."]}}